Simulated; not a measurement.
{"material": "amorphous Al₀.₇Nd₀.₃O₁.₅ on monolayer WS₂", "family": "amorphous insulators on monolayer channels", "design": {"channel": "WS2", "host": "Al", "guest": "Nd", "share": 0.3, "nitrogen": 0}, "what": "one periodic stack of amorphous Al₀.₇Nd₀.₃O₁.₅ and monolayer WS₂, with two interfaces", "formula": "Al35Nd15W12H8O79S24", "method": "A stack is periodic, with one perfect trigonal prismatic sheet of 12 formula units between the two faces of a film of the insulator. The film was melted and quenched alone by the learned potential PET-MAD, with every mass set to 25 u, and four hydrogens on each face, which extra anions balance (two H₂O in an oxide). Restraints kept it within 21 Å, the anions apart, and each hydrogen on an anion near its face. That potential, with D3's dispersion, laid the sheet on the film and set the stack's height. Then r²SCAN+rVV10 relaxed its atoms for up to about eight steps at Γ, and r²SCAN at one other k-point lined up the sheet and the film's middle by the potentials at their atoms. The insulator's edges are medians over 6 cells of the glass alone, which PET-MAD quenched and r²SCAN relaxed. They are from PBE0 with 1/ε∞ of exact exchange, in one snapshot of PET-MAD's zero-point and 300 K vibrations. The sheet is cut from the 2H crystal, as r²SCAN+rVV10 relaxes that. Its edges are the free sheet's in HSE06, each moved as spin–orbit coupling moves r²SCAN's. The code is our DFT code, but for the crystal, the spin–orbit shifts and the glass's ε∞, which are VASP's.", "check_against_measurements": {"summary": "This method failed its check, against 20 barriers for holes by photoemission on MoS₂ and WS₂ of one or more layers. A change of insulator was 1.31 eV off (root mean square), where 0.5 was allowed and predicting no change gives 1.28. The values were 1.0 eV off, and the worst, one each of TiO₂ and ZnO, 2.5 eV. Three changes of channel on silica were 0.95 eV off, against 0.57. Six conduction edges by internal photoemission were from 0.4 eV too low to 1.4 eV too high. These figures are from before hydrogen was tethered to the anions in the melt. The channel's gap, which the barrier for electrons subtracts, is unchecked, as are the density, the permittivity and the bonds.", "properties": {}}, "known_limit": "Where our DFT code holds a lanthanide's 4f shell in the core, it uses pslibrary's PAW files with an added f projector. That projector was set by agreement with VASP, so a repeat in VASP isn't wholly independent.", "caveats": ["The barriers rest on the dipoles of the film's faces, which the potential and the assumed amount of hydrogen set, and the standard errors leave that out. The potential feels no long-range field, and nothing keeps a film unpolarised. So a stack's barriers are for the film's middle, between faces whose own can differ by 2 eV. An insulator that is grown on a sheet may meet it quite differently, and its screening of the sheet's gap isn't included.", "A stack has a gap if r²SCAN gives it over 0.3 eV at its one k-point. The others are averaged in, and the mean is unsound if they are the majority.", "The learned potential treated Nd as La. DFT has Nd with its 4f shell in the core, so the edges leave out any 4f levels.", "By our own rule, a cell is partly crystallised if its cations' strongest Bragg peak is over half a perfect crystal's. Glassy ones have 0.15 to 0.4 of it, and some lie between.", "The hybrid's gaps of these glasses can miss those of real films by about 2 eV either way. Silica's is 9.9 eV against a measured 8.9 (Afanas'ev and Stesmans, 2000).", "The quick quench leaves defects in some films, such as molecules of water, or silicon with under four anions."], "against_photoemission": "This very pair wasn't compared. In the check's Al₂O₃ on monolayer WS₂, the barrier for holes is 0.32 eV above one group's measured value. This design may miss by another amount.", "this_stack": {"electron_barrier_ev": 2.608, "hole_barrier_ev": 1.635, "r2scan_gap_at_one_k_point_ev": 2.281}, "mean_of_all_stacks": {"electron_barrier_ev": 2.487, "hole_barrier_ev": 1.757, "percent_with_a_gap": 100.0}, "partly_crystallised": false, "strongest_bragg_peak_of_the_cations": 0.232, "closest_pair_across_without_hydrogen": {"atoms": "S–O", "angstrom": 2.84}, "hydrogens_on_no_anion": 0, "oxygens_with_two_or_more_hydrogens": 1, "quench_ps": 15.0, "structure_from_learned_potential": {"lattice_angstrom": [[10.97, 0.0, 0.0], [-5.485, 9.5, 0.0], [0.0, 0.0, 25.317]], "sites_fractional": [["W", 0.1648, 0.6749, 0.0564], ["S", 0.8295, 0.3393, 0.9943], ["S", 0.8303, 0.342, 0.1169], ["W", 0.3312, 0.0087, 0.0566], ["S", 0.9998, 0.6764, 0.9951], ["S", 0.9964, 0.6746, 0.1174], ["W", 0.1633, 0.1744, 0.0564], ["S", 0.8315, 0.8426, 0.9937], ["S", 0.8292, 0.8398, 0.1168], ["W", 0.3307, 0.5092, 0.0557], ["S", 0.9973, 0.1737, 0.9943], ["S", 0.997, 0.1748, 0.1176], ["W", 0.4972, 0.8415, 0.0563], ["S", 0.1635, 0.5086, 0.9941], ["S", 0.1627, 0.5066, 0.1169], ["W", 0.4977, 0.3415, 0.0553], ["S", 0.1644, 0.0084, 0.9946], ["S", 0.163, 0.0079, 0.1178], ["W", 0.6636, 0.6755, 0.0548], ["S", 0.3291, 0.341, 0.9949], ["S", 0.3317, 0.3429, 0.1171], ["W", 0.8305, 0.0077, 0.0561], ["S", 0.4966, 0.6757, 0.9939], ["S", 0.4977, 0.6747, 0.1177], ["W", 0.6629, 0.1737, 0.0562], ["S", 0.3306, 0.8417, 0.9948], ["S", 0.3307, 0.8416, 0.1185], ["W", 0.8308, 0.5079, 0.0552], ["S", 0.4971, 0.1741, 0.9942], ["S", 0.4976, 0.1768, 0.1178], ["W", 0.997, 0.842, 0.0561], ["S", 0.6641, 0.5085, 0.993], ["S", 0.665, 0.5104, 0.1157], ["W", 0.9968, 0.3406, 0.0556], ["S", 0.664, 0.0075, 0.9941], ["S", 0.6645, 0.0077, 0.1182], ["O", 0.5825, 0.6798, 0.5714], ["O", 0.4372, 0.8258, 0.806], ["O", 0.8818, 0.8853, 0.3081], ["O", 0.6315, 0.2394, 0.2953], ["O", 0.5476, 0.4509, 0.6236], ["Al", 0.2349, 0.4138, 0.4305], ["Nd", 0.2936, 0.595, 0.7702], ["Nd", 0.806, 0.9061, 0.5602], ["O", 0.4899, 0.0537, 0.5831], ["O", 0.3324, 0.7341, 0.6864], ["Al", 0.6389, 0.5892, 0.2679], ["O", 0.0442, 0.549, 0.3543], ["O", 0.9986, 0.5256, 0.5355], ["O", 0.1204, 0.3411, 0.756], ["O", 0.0974, 0.9552, 0.7897], ["O", 0.6693, 0.745, 0.2361], ["Nd", 0.9393, 0.3232, 0.6924], ["Nd", 0.5298, 0.9948, 0.6719], ["Nd", 0.0106, 0.7636, 0.3246], ["O", 0.8944, 0.8401, 0.6434], ["O", 0.1729, 0.9566, 0.2757], ["O", 0.2414, 0.8483, 0.5259], ["O", 0.6791, 0.1864, 0.7398], ["O", 0.3677, 0.4501, 0.7136], ["Nd", 0.6767, 0.9012, 0.8225], ["O", 0.7174, 0.9665, 0.6582], ["Al", 0.7363, 0.4069, 0.2696], ["O", 0.8269, 0.8982, 0.7521], ["O", 0.999, 0.1195, 0.5918], ["Al", 0.5475, 0.5442, 0.7324], ["Al", 0.6249, 0.3797, 0.6623], ["O", 0.3357, 0.0148, 0.8593], ["Al", 0.7364, 0.2449, 0.8063], ["O", 0.1483, 0.3186, 0.3758], ["O", 0.8829, 0.4181, 0.8036], ["O", 0.9063, 0.0495, 0.3917], ["Al", 0.8141, 0.9204, 0.2504], ["O", 0.2763, 0.3007, 0.5875], ["O", 0.7124, 0.0033, 0.2677], ["Al", 0.4654, 0.6154, 0.3589], ["O", 0.6248, 0.2172, 0.4873], ["O", 0.2478, 0.6165, 0.2348], ["Al", 0.4773, 0.1799, 0.4535], ["Al", 0.7669, 0.8494, 0.6867], ["Nd", 0.0483, 0.3285, 0.5455], ["Nd", 0.3805, 0.5556, 0.6283], ["O", 0.4973, 0.4378, 0.511], ["Al", 0.1632, 0.711, 0.6799], ["Al", 0.3239, 0.0102, 0.5592], ["O", 0.3957, 0.0361, 0.4113], ["Al", 0.5481, 0.4664, 0.4425], ["O", 0.3298, 0.2162, 0.7756], ["O", 0.9094, 0.2753, 0.4554], ["O", 0.7789, 0.5725, 0.2972], ["O", 0.3147, 0.6257, 0.3391], ["O", 0.6095, 0.4225, 0.7313], ["Al", 0.6151, 0.5376, 0.5644], ["O", 0.4341, 0.328, 0.8817], ["Al", 0.5279, 0.223, 0.745], ["Al", 0.0726, 0.1417, 0.3563], ["Nd", 0.3739, 0.1349, 0.3222], ["O", 0.0873, 0.1791, 0.2887], ["O", 0.1613, 0.7145, 0.8061], ["O", 0.4284, 0.5253, 0.4201], ["Nd", 0.091, 0.4141, 0.2975], ["Al", 0.4815, 0.9505, 0.3855], ["Al", 0.155, 0.147, 0.6207], ["O", 0.6793, 0.7632, 0.4714], ["Nd", 0.1369, 0.9374, 0.452], ["Al", 0.9193, 0.84, 0.7935], ["O", 0.1066, 0.4129, 0.6341], ["O", 0.0564, 0.5676, 0.7204], ["O", 0.1286, 0.7561, 0.409], ["Nd", 0.6858, 0.5516, 0.8445], ["O", 0.3966, 0.7913, 0.4171], ["Al", 0.116, 0.0674, 0.2456], ["O", 0.3433, 0.1375, 0.5085], ["O", 0.3002, 0.2017, 0.2301], ["Al", 0.1571, 0.6787, 0.5548], ["Nd", 0.476, 0.7837, 0.2647], ["O", 0.8956, 0.7995, 0.4012], ["O", 0.7463, 0.1188, 0.8421], ["Al", 0.21, 0.0203, 0.7364], ["Al", 0.3997, 0.1954, 0.8368], ["O", 0.0933, 0.7116, 0.6161], ["Al", 0.8, 0.8706, 0.3692], ["O", 0.4669, 0.9625, 0.3159], ["O", 0.2839, 0.6263, 0.5593], ["Al", 0.8432, 0.1673, 0.4007], ["O", 0.6074, 0.6882, 0.6912], ["O", 0.4838, 0.5326, 0.3028], ["Nd", 0.9189, 0.4815, 0.4385], ["O", 0.1833, 0.5376, 0.4455], ["O", 0.6183, 0.7807, 0.3563], ["O", 0.1774, 0.14, 0.6915], ["Al", 0.6487, 0.1316, 0.5403], ["O", 0.8666, 0.248, 0.3373], ["O", 0.5754, 0.2581, 0.816], ["Al", 0.8405, 0.4478, 0.5779], ["Al", 0.2202, 0.6614, 0.3924], ["O", 0.9407, 0.8293, 0.5079], ["O", 0.6539, 0.9778, 0.5271], ["O", 0.4766, 0.3044, 0.4119], ["Al", 0.3149, 0.8846, 0.807], ["O", 0.7697, 0.5431, 0.551], ["O", 0.5325, 0.5977, 0.797], ["O", 0.9609, 0.988, 0.209], ["O", 0.2103, 0.3023, 0.4836], ["O", 0.6625, 0.0637, 0.3857], ["O", 0.5014, 0.1989, 0.6756], ["O", 0.8669, 0.5175, 0.8926], ["O", 0.1837, 0.0046, 0.5995], ["O", 0.6104, 0.4319, 0.229], ["O", 0.8034, 0.2674, 0.5708], ["O", 0.731, 0.546, 0.4404], ["Nd", 0.4754, 0.7516, 0.496], ["Al", 0.0546, 0.8485, 0.6338], ["O", 0.8067, 0.7946, 0.8511], ["Al", 0.2367, 0.2848, 0.737], ["O", 0.1692, 0.0621, 0.3744], ["Al", 0.8103, 0.7232, 0.4617], ["O", 0.8766, 0.6636, 0.7815], ["Al", 0.6907, 0.1183, 0.3128], ["Al", 0.9883, 0.5945, 0.7803], ["O", 0.3724, 0.0172, 0.7555], ["O", 0.7989, 0.4254, 0.6469], ["O", 0.8922, 0.4259, 0.2411], ["O", 0.1495, 0.8659, 0.6938], ["Al", 0.3318, 0.2919, 0.5241], ["H", 0.8872, 0.4037, 0.2039], ["H", 0.214, 0.6108, 0.1992], ["H", 0.3082, 0.2929, 0.2279], ["H", 0.5227, 0.3562, 0.2156], ["H", 0.3027, 0.987, 0.895], ["H", 0.3764, 0.3287, 0.9103], ["H", 0.935, 0.5619, 0.9207], ["H", 0.8966, 0.4691, 0.8669]]}, "structure_after_r2scan": {"lattice_angstrom": [[10.97, 0.0, 0.0], [-5.485, 9.5, 0.0], [0.0, 0.0, 25.317]], "sites_fractional": [["W", 0.1346, 0.6931, 0.0555], ["S", 0.7999, 0.3569, 0.994], ["S", 0.8009, 0.3595, 0.1174], ["W", 0.3012, 0.0262, 0.0555], ["S", 0.9686, 0.6938, 0.9939], ["S", 0.9672, 0.693, 0.1175], ["W", 0.1342, 0.1924, 0.0556], ["S", 0.8021, 0.8609, 0.9927], ["S", 0.8002, 0.8583, 0.1169], ["W", 0.3014, 0.5264, 0.0549], ["S", 0.9678, 0.1923, 0.9933], ["S", 0.9677, 0.192, 0.1179], ["W", 0.4678, 0.8593, 0.0552], ["S", 0.1336, 0.5258, 0.9933], ["S", 0.1342, 0.5256, 0.1168], ["W", 0.4683, 0.3595, 0.055], ["S", 0.135, 0.0266, 0.9933], ["S", 0.1346, 0.0259, 0.1175], ["W", 0.6349, 0.6935, 0.0542], ["S", 0.3007, 0.359, 0.9933], ["S", 0.3019, 0.3603, 0.1171], ["W", 0.8015, 0.0259, 0.0555], ["S", 0.4674, 0.6932, 0.9927], ["S", 0.4687, 0.6928, 0.117], ["W", 0.6339, 0.1917, 0.0559], ["S", 0.3009, 0.8595, 0.9934], ["S", 0.3014, 0.8594, 0.1176], ["W", 0.801, 0.5259, 0.0551], ["S", 0.4682, 0.1919, 0.9936], ["S", 0.4676, 0.1932, 0.1176], ["W", 0.9677, 0.8604, 0.0554], ["S", 0.6351, 0.5259, 0.9925], ["S", 0.6349, 0.5281, 0.1162], ["W", 0.9673, 0.3581, 0.0554], ["S", 0.6346, 0.0261, 0.9935], ["S", 0.6342, 0.0249, 0.1177], ["O", 0.5948, 0.6884, 0.5759], ["O", 0.4532, 0.8199, 0.8015], ["O", 0.8825, 0.8734, 0.3065], ["O", 0.6329, 0.2287, 0.2976], ["O", 0.5718, 0.4722, 0.6377], ["Al", 0.2422, 0.4163, 0.4342], ["Nd", 0.3154, 0.5934, 0.7632], ["Nd", 0.8196, 0.9061, 0.5626], ["O", 0.4972, 0.0367, 0.5806], ["O", 0.3436, 0.7303, 0.6816], ["Al", 0.6441, 0.5857, 0.2702], ["O", 0.0535, 0.555, 0.3552], ["O", 0.0033, 0.5164, 0.5336], ["O", 0.1305, 0.3356, 0.7553], ["O", 0.109, 0.9462, 0.7898], ["O", 0.6669, 0.739, 0.2376], ["Nd", 0.9544, 0.3219, 0.6922], ["Nd", 0.5423, 0.9894, 0.6686], ["Nd", 0.0121, 0.7538, 0.3278], ["O", 0.8997, 0.8334, 0.6413], ["O", 0.163, 0.9451, 0.2749], ["O", 0.241, 0.8451, 0.5225], ["O", 0.6898, 0.1752, 0.737], ["O", 0.3677, 0.4402, 0.7074], ["Nd", 0.6862, 0.8834, 0.8147], ["O", 0.7364, 0.9731, 0.6553], ["Al", 0.7384, 0.3993, 0.2734], ["O", 0.8422, 0.893, 0.7489], ["O", 0.0112, 0.1152, 0.5901], ["Al", 0.5515, 0.5342, 0.7195], ["Al", 0.6474, 0.3793, 0.6651], ["O", 0.3393, 0.004, 0.8558], ["Al", 0.7474, 0.2299, 0.8037], ["O", 0.1584, 0.3224, 0.3784], ["O", 0.8872, 0.4095, 0.8022], ["O", 0.9106, 0.0429, 0.3905], ["Al", 0.8119, 0.9144, 0.2513], ["O", 0.2921, 0.3011, 0.5913], ["O", 0.7146, 0.9997, 0.2728], ["Al", 0.4714, 0.6028, 0.3644], ["O", 0.6347, 0.2047, 0.4852], ["O", 0.2591, 0.6012, 0.2394], ["Al", 0.4931, 0.1951, 0.4544], ["Al", 0.7748, 0.8486, 0.6843], ["Nd", 0.0499, 0.3186, 0.5452], ["Nd", 0.3774, 0.5516, 0.6253], ["O", 0.5123, 0.4424, 0.5224], ["Al", 0.1715, 0.7033, 0.6767], ["Al", 0.3317, 0.0041, 0.5575], ["O", 0.4089, 0.0541, 0.4105], ["Al", 0.583, 0.4998, 0.4556], ["O", 0.3421, 0.2086, 0.7729], ["O", 0.9142, 0.2523, 0.4619], ["O", 0.7831, 0.5665, 0.2996], ["O", 0.3229, 0.6197, 0.345], ["O", 0.6227, 0.4185, 0.7339], ["Al", 0.6306, 0.5475, 0.5743], ["O", 0.4499, 0.3261, 0.8774], ["Al", 0.5343, 0.2068, 0.7431], ["Al", 0.0817, 0.1463, 0.3586], ["Nd", 0.3668, 0.1053, 0.3186], ["O", 0.0827, 0.1783, 0.2909], ["O", 0.1772, 0.7044, 0.805], ["O", 0.4305, 0.5306, 0.4282], ["Nd", 0.1016, 0.4165, 0.3029], ["Al", 0.4792, 0.9497, 0.3891], ["Al", 0.1662, 0.1426, 0.6203], ["O", 0.6671, 0.6932, 0.4712], ["Nd", 0.155, 0.9462, 0.4505], ["Al", 0.9303, 0.8288, 0.7906], ["O", 0.1173, 0.4149, 0.6312], ["O", 0.0739, 0.5601, 0.719], ["O", 0.1496, 0.7755, 0.4038], ["Nd", 0.6884, 0.5296, 0.8259], ["O", 0.4017, 0.7951, 0.4239], ["Al", 0.1098, 0.063, 0.2486], ["O", 0.3532, 0.1385, 0.5095], ["O", 0.2976, 0.1961, 0.2346], ["Al", 0.1633, 0.6736, 0.5502], ["Nd", 0.4786, 0.7715, 0.2763], ["O", 0.9051, 0.7977, 0.4019], ["O", 0.759, 0.1019, 0.8375], ["Al", 0.2164, 0.0097, 0.7345], ["Al", 0.4091, 0.1871, 0.8346], ["O", 0.103, 0.7059, 0.6131], ["Al", 0.808, 0.8637, 0.3681], ["O", 0.4365, 0.9335, 0.3207], ["O", 0.2966, 0.6288, 0.555], ["Al", 0.8393, 0.1498, 0.4067], ["O", 0.6066, 0.6986, 0.6914], ["O", 0.4897, 0.5283, 0.3059], ["Nd", 0.9263, 0.4571, 0.4355], ["O", 0.1787, 0.5342, 0.4461], ["O", 0.6237, 0.7703, 0.3605], ["O", 0.1826, 0.1298, 0.6912], ["Al", 0.6596, 0.1203, 0.5379], ["O", 0.8744, 0.2575, 0.3482], ["O", 0.5829, 0.2396, 0.8143], ["Al", 0.852, 0.4431, 0.5788], ["Al", 0.2288, 0.6667, 0.3948], ["O", 0.9534, 0.8454, 0.5075], ["O", 0.6699, 0.9683, 0.5217], ["O", 0.5007, 0.3363, 0.4237], ["Al", 0.3293, 0.8758, 0.8034], ["O", 0.7835, 0.5492, 0.5621], ["O", 0.5319, 0.5842, 0.7876], ["O", 0.958, 0.9915, 0.2093], ["O", 0.2198, 0.3081, 0.4884], ["O", 0.6625, 0.0513, 0.384], ["O", 0.5202, 0.1984, 0.6733], ["O", 0.8518, 0.5103, 0.89], ["O", 0.1952, 1.0, 0.5998], ["O", 0.6175, 0.4276, 0.2307], ["O", 0.8077, 0.259, 0.5711], ["O", 0.7703, 0.5383, 0.4489], ["Nd", 0.4887, 0.741, 0.4964], ["Al", 0.061, 0.8406, 0.6316], ["O", 0.8067, 0.7727, 0.8445], ["Al", 0.2448, 0.2775, 0.7356], ["O", 0.1816, 0.0701, 0.3745], ["Al", 0.8356, 0.7172, 0.4636], ["O", 0.8956, 0.6567, 0.7755], ["Al", 0.7121, 0.1269, 0.3163], ["Al", 0.0052, 0.5854, 0.7788], ["O", 0.3823, 0.0065, 0.7505], ["O", 0.8191, 0.4201, 0.6494], ["O", 0.8964, 0.4114, 0.2481], ["O", 0.151, 0.8536, 0.6927], ["Al", 0.3448, 0.2949, 0.5265], ["H", 0.908, 0.4205, 0.2103], ["H", 0.2285, 0.5997, 0.2037], ["H", 0.3083, 0.2886, 0.2383], ["H", 0.5274, 0.3515, 0.219], ["H", 0.2528, 0.9638, 0.876], ["H", 0.3855, 0.3405, 0.8985], ["H", 0.9299, 0.5798, 0.9103], ["H", 0.8863, 0.4646, 0.8646]]}, "definitions": "The barrier for holes is the channel's valence edge less the insulator's, and that for electrons is the insulator's conduction edge less the channel's. By our own rule, the glass's valence edge passes over one filled level for every 20 anions, which in oxides usually puts it 0.2 to 0.7 eV under the highest, and with nitrogen can put it further. Its conduction edge passes over up to as many empty levels that are spread over fewer than ten atoms.", "run_times": ["r²SCAN and HSE06 on the channel in our DFT code, 2 runs (3 to 12 atoms): 22 to 28 s each on 16 vCPUs (AMD EPYC, Intel Xeon).", "melt, quench and vibrations of the glass with PET-MAD, 6 runs (115 atoms): 969 to 2,540 s each on 4 vCPUs (AMD EPYC, Intel Xeon).", "r²SCAN relaxation of the glass in our DFT code, 6 runs (115 atoms): 91 to 423 s each on 16 vCPUs (AMD EPYC, Intel Xeon).", "levels of the glass in our DFT code, once with HSE06 and twice with dielectric-dependent PBE0, 6 runs (115 atoms): 174 to 506 s each on 16 vCPUs (AMD EPYC, Intel Xeon).", "melt and quench of the film with PET-MAD, 16 runs (137 atoms): 819 to 2,213 s each on 4 vCPUs (AMD EPYC, Intel Xeon).", "relaxation of the sheet on the film with PET-MAD and D3, 16 runs (173 atoms): 257 to 993 s each on 4 vCPUs (AMD EPYC, Intel Xeon).", "r²SCAN+rVV10 relaxation of the stack in our DFT code, 16 runs (173 atoms): 75 to 126 s each on 16 vCPUs (AMD EPYC, Intel Xeon)."]}